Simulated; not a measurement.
{"formula": "Hf2N2Se", "space_group": "P6_3/mmc", "property": "Seebeck coefficient against doping and temperature", "of": {"carriers": "electrons"}, "method": {"name": "Boltzmann equation at a constant relaxation time, on HSE06's bands with spin–orbit coupling", "program": "Our DFT code and BoltzTraP2 26.3.1", "known_error": "In our tests on 16 doped crystals with gaps under 1 eV in r²SCAN, it missed 66 measured coefficients by 20 μV/K in the median, and nine in ten by under 70. Our tests had bands that were fitted to HSE06's levels at fewer k-points. Our checks add no k-points between the lines that a note describes, so a value can occasionally be off by several times what they show, above all where many bands cross near an edge, as in a supercell."}, "notes": ["Each mass is that of one parabolic band with as many electrons and the same conductivity or Seebeck coefficient.", "The values without an axis are for grains of all orientations side by side.", "While one sign of carrier conducts, the coefficient depends on how the relaxation time changes with energy, and not on its length. The second set of values has scattering in proportion to the density of states, which in doped crystals missed measurements by more, nearly always falling short, and sometimes had the wrong sign.", "The highest power factor is sought among the dopings of 10¹⁷ to 10²¹ per cm³ that give the coefficient the carriers' own sign, and leave the Fermi level within 0.5 eV of the gap.", "Doping only moves the Fermi level in the static crystal's bands, which is crude at 10²¹ per cm³. Phonon drag and polarons are left out, and whether the crystal can be so doped or so heated isn't calculated."], "values": {"net_doping_per_cm3": [1e+18, 1e+19, 1e+20, 1e+21], "seebeck_coefficient_microvolt_per_K": {"300 K": [-446, -252, -92, -23], "600 K": [-535, -339, -155, -44], "900 K": [-587, -389, -199, -65]}, "seebeck_coefficient_with_scattering_by_density_of_states_microvolt_per_K": {"300 K": [-399, -208, -60, -6], "600 K": [-487, -291, -115, -17], "900 K": [-539, -342, -158, -29]}, "seebeck_coefficient_by_axis_microvolt_per_K": {"a": {"300 K": [-447, -253, -94, -21], "600 K": [-540, -343, -161, -42], "900 K": [-593, -396, -206, -63]}, "c": {"300 K": [-441, -247, -81, -48], "600 K": [-514, -317, -125, -71], "900 K": [-552, -354, -159, -84]}}, "conductivity_over_relaxation_time_1e18_per_ohm_m_s": {"300 K": [0.067, 0.67, 6.4, 49], "600 K": [0.064, 0.64, 6.2, 49], "900 K": [0.061, 0.61, 5.9, 49]}, "conductivity_over_relaxation_time_by_axis_1e18_per_ohm_m_s": {"a": {"300 K": [0.081, 0.81, 7.9, 69], "600 K": [0.079, 0.79, 7.7, 69], "900 K": [0.077, 0.77, 7.6, 68]}, "c": {"300 K": [0.039, 0.39, 3.5, 10], "600 K": [0.034, 0.34, 3.0, 11], "900 K": [0.028, 0.28, 2.5, 12]}}, "undoped_seebeck_coefficient_microvolt_per_K": {"600 K": -233, "900 K": -192}, "undoped_seebeck_coefficient_with_scattering_by_density_of_states_microvolt_per_K": {"600 K": -460, "900 K": -378}, "undoped_seebeck_coefficient_by_axis_microvolt_per_K": {"a": {"600 K": -290, "900 K": -220}, "c": {"600 K": null, "900 K": null}}, "undoped_conductivity_over_relaxation_time_1e18_per_ohm_m_s": {"600 K": 5.7e-06, "900 K": 0.001}, "undoped_conductivity_over_relaxation_time_by_axis_1e18_per_ohm_m_s": {"a": {"600 K": 6.8e-06, "900 K": 0.0013}, "c": {"600 K": 3.5e-06, "900 K": 0.00054}}, "undoped_carriers_of_each_sign_per_cm3": {"600 K": 53000000000000.0, "900 K": 1e+16}, "fermi_level_above_the_conduction_band_bottom_eV": {"300 K": [-0.07, 0.0, 0.1, 0.49], "600 K": [-0.19, -0.07, 0.08, 0.48], "900 K": [-0.34, -0.16, 0.05, 0.47]}, "conductivity_mass_in_electron_masses": {"300 K": [0.42, 0.42, 0.44, 0.57], "600 K": [0.44, 0.44, 0.46, 0.57], "900 K": [0.46, 0.47, 0.48, 0.57]}, "seebeck_mass_in_electron_masses": {"300 K": [0.69, 0.69, 0.7, 0.76], "600 K": [0.69, 0.69, 0.69, 0.74], "900 K": [0.69, 0.69, 0.68, 0.74]}, "highest_power_factor_over_relaxation_time_1e10_W_per_m_K2_s": {"300 K": 5.8, "600 K": 15, "900 K": 25}, "doping_at_that_power_factor_per_cm3": {"300 K": 5e+19, "600 K": 1e+20, "900 K": 2e+20}, "seebeck_coefficient_at_that_power_factor_microvolt_per_K": {"300 K": -132, "600 K": -144, "900 K": -151}, "gap_of_these_bands_eV": 1.42}, "structure": {"cell": {"a": 3.616, "c": 13.185}, "sites": [["Hf", "4f", "1/3", "2/3", 0.0981], ["N", "4f", "1/3", "2/3", 0.5659], ["Se", "2b", 0, 0, 0.25]], "relaxed_in": "r²SCAN", "starting_structure": "a calculated one from the Open Quantum Materials Database"}, "ground_state": {"method": "r²SCAN", "program": "our DFT code", "energy_above_hull_meV_per_atom": 0, "magnetic_order": "none"}, "notes_on_the_results": {"notes": ["HSE06's levels were calculated at every k-point. A rough fit to them, from r²SCAN's bands, served only to choose the first of those k-points.", "The bands have a gap of 1.42 eV, against a gap of 0.92 eV in r²SCAN with spin–orbit coupling.", "The sums count the calculated bands' states within 1.2 eV of the band edges, with BoltzTraP2's limit on the Fermi function's argument (fd._FD_XMAX) set to 60. For the second set, our script finds the mean squared velocity at each energy in bins of 0.005 meV, on up to eight randomly shifted k-meshes.", "BoltzTraP2 interpolated the bands from 146 k-points that symmetry leaves distinct, and misses further points near the edges by about 1 meV. The crystal's lattice planes lie up to 13.2 Å apart, so each k-point near a band edge was put on a line of 12 across the zone, at right angles to those planes. As a check, the sums were repeated with lines of half as many, and with a Fourier series that is smoother from one line to the next, each time with other random shifts. That changes the given tables of Seebeck coefficients and conductivities by 1% or less, with a coefficient's size taken as at least 86 μV/K and at most 500. Any that it changes by over 5%, or doesn't give, is null, as is an axis's coefficient wherever its conductivity is. So is any mass or power factor that rests on one, or itself changes by over 10%, or whose best doping isn't settled.", "The undoped values hang on the gap, and the coefficient above all on the assumption that electrons and holes have the same relaxation time. At 600 and 900 K they hold only for a perfect crystal, since a real one's defects can outnumber so few carriers. At 300 K so few carriers cross the gap that they aren't given.", "The remaining notes are on the crystal's structure and ground state.", "An estimate puts this formula's other structure higher. It rests on a stored DFT result in VASP's r²SCAN+rVV10, shifted by a fit to the scale of our DFT code's r²SCAN. Only the shift depends on a structure that a learned potential relaxed.", "At its size, the gap in r²SCAN is typically 20 to 40% too narrow, by our tests, and can be under half the real one."]}, "run_times": {"this_property": ["Our DFT code, r²SCAN+SOC single point with band energies, 3 runs (10 atoms, 98 k-points): from 11 s (bands at 28 k-points) to 21 s (bands at 77 k-points) on 16 vCPUs (AMD EPYC), summing to 46 s.", "Our DFT code, r²SCAN+SOC single point with band energies (10 atoms, 98 k-points, bands at 10 k-points): 20 s on 4 vCPUs (AMD EPYC).", "Gaussian-process model of a hybrid's correction to the bands, 4 runs: 1 to 2 s each on 4 vCPUs (AMD EPYC), summing to 5 s.", "Our DFT code, HSE06+SOC single point with band energies, 6 runs (10 atoms, 50 k-points, light settings): from 94 s (bands at 6 k-points) to 2.1 min (bands at 9 k-points) on 16 vCPUs (AMD EPYC), summing to 11 min.", "Our DFT code, HSE06+SOC single point with band energies, 5 runs (10 atoms, 50 k-points, light settings): from 2.5 min (bands at 30 k-points) to 5.2 min (bands at 42 k-points) on 16 vCPUs (Intel Xeon), summing to 19 min.", "BoltzTraP2, band interpolation and Boltzmann transport, 3 runs (10 atoms, 9 bands): from 9 s to 10 s (both of those: 146 irreducible k-points) on 4 vCPUs (Intel Xeon), summing to 29 s.", "Together these used 8.2 vCPU-hours."]}}